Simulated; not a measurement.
{"material": "amorphous SiO₂/largely crystalline HfO₂ with an oxide layer of 75% Ac and 25% Ce", "family": "dipole layers between amorphous silica and largely crystalline hafnia", "design": {"dopant": "Ac", "codopant": "Ce", "share": 25}, "added_cations_1e14_per_cm2": {"Ac": 5.44, "Ce": 1.81}, "method": "Learned potentials made this structure. NEP89 quenched the two films, and PET-MAD relaxed them, and then, with every mass set to 25 u, melted the middle of the stack at 5000 K, held it at 3200 K for 4.5 ps, cooled it to 1400 K in 9 ps and then to 100 K, and relaxed it. r²SCAN at 500 eV (PAW, Γ point, dipole correction) then relaxed it for up to 12 steps, towards 0.12 eV/Å. Atoms tagged 0 stayed where the potentials put them, and those tagged 2 moved as one body. The undoped stacks' and crystalline oxides' values were calculated beforehand in the DFT code, with the same PAW files. A threshold shift is the vacuum step of a blank, which is the same stack with a layer of HfO₂, less this stack's.", "check_against_measurements": "This method missed its check: for six elements, differences between mean shifts were 0.32 V off, where 0.25 was allowed and predicting no change gives 0.44. That supports a large change's direction, and not its size. The other quantities are unchecked. No measured shift was compared for Ac. No measured shift was compared for Ce.", "limits": "There is no silicon channel, gate metal or fixed charge, and the layer was put at the interface by hand. The potentials have no explicit long-range electrostatics. PET-MAD's energies favour large dipoles more than r²SCAN's do, so it probably exaggerates differences between layers. The slab's free faces can set its gap. The melt's height is fixed by an assumed volume for each oxide, which the added thickness mostly repeats.", "note": "This is one small glass. Its step scatters from glass to glass by 0.6 to 1.2 V, depending on the layer, so only the mean of many is a prediction. A state's shares are as the DFT code divides it among the atoms, and another division would give other shares.", "zero_of_the_shifts": "The blank only adds HfO₂ to HfO₂, which should shift nothing, yet its vacuum step lies 0.26 ± 0.05 V from that of the stack with no layer, for an unknown cause. So the zero of these shifts is unsure by about that much, and those from the blank were mostly more negative than the measured ones.", "threshold_shift_of_all_cells_V": {"mean": -0.518, "standard_error": 0.067, "cells": 126, "mean_from_the_stack_with_no_layer": -0.249}, "r2SCAN": {"vacuum_step_hafnia_less_silica_eV": -0.936, "slab_gap_eV": 1.869, "highest_filled_state_shares": {"O": 0.94, "Si": 0.01, "Hf": 0.01, "Ac": 0.04, "Ce": 0.01}, "lowest_empty_state_shares": {"O": 0.04, "Si": 0.0, "Hf": 0.0, "Ac": 0.0, "Ce": 0.95}, "threshold_shift_V": -0.453, "largest_force_left_eV_per_angstrom": 0.329, "dopants": {"Ac": {"effective_coordination_number": 5.69, "oxygen_bond_angstrom": 2.544, "share_of_its_oxygens_on_Si": 0.5, "share_of_its_oxygens_on_Hf": 0.5}, "Ce": {"effective_coordination_number": 5.42, "oxygen_bond_angstrom": 2.254, "share_of_its_oxygens_on_Si": 0.36, "share_of_its_oxygens_on_Hf": 0.55}}, "Si_O_Si_bridges": 43, "oxygens_on_one_Si": 10, "O_O_bonds": 0}, "structure_from_the_learned_potentials": {"cell_angstrom": [10.5, 10.5, 30.0], "elements": "O O O Si O O Si Si O O O O O O Si O O Si Si O O O Si O O Si Si Si Si O O O Si Si O O O O O O O O O Si O Si O O O O O O Si Si Si O Si O Si O Si O O Si O Si Si O O O O O O O Hf O O O Hf O O O Hf O O O O Hf Hf Hf O Hf Hf Hf O Hf Hf O Hf O Hf Hf O O O Hf Hf O O O O O Hf O O O Hf O O O Hf Hf O Hf O Hf Hf O O O O O O O O O Hf O O O O O O O Ac O O O O O O Ac O O O O Ac Ac O O Ac O Ac Ce Ce", "tags": "001010111011001110000110000011110101011110001100110011000111111100001100212122211211121222112121112111212212211112122212222121111112221122221212111111111111111111111", "positions_angstrom": [[1.993, 1.491, 8.954], [4.124, 2.274, 7.557], [2.229, 8.151, 12.391], [9.264, 4.665, 6.033], [8.691, 9.019, 10.141], [5.684, 2.677, 5.526], [4.874, 9.554, 9.509], [2.335, 3.093, 11.481], [8.129, 1.059, 10.336], [8.797, 4.752, 7.587], [6.874, 9.522, 11.944], [0.714, 5.56, 9.401], [2.145, 7.383, 8.017], [10.11, 0.345, 8.709], [7.597, 5.4, 11.052], [10.27, 7.839, 12.979], [3.203, 3.34, 10.081], [0.971, 0.713, 7.947], [4.201, 2.12, 5.951], [4.209, 0.537, 5.589], [8.827, 8.846, 6.042], [5.816, 0.708, 15.094], [8.662, 10.457, 9.317], [0.707, 1.694, 6.664], [6.186, 9.282, 6.022], [2.077, 8.446, 6.784], [9.853, 7.606, 6.352], [4.667, 9.713, 6.41], [5.617, 0.054, 11.978], [4.386, 9.703, 12.681], [9.24, 5.214, 11.178], [7.046, 4.776, 9.599], [0.854, 7.152, 8.982], [10.318, 4.488, 10.184], [7.365, 2.613, 7.656], [6.96, 4.551, 12.222], [4.688, 10.034, 7.998], [3.646, 8.801, 10.282], [2.805, 3.813, 12.917], [0.729, 7.962, 10.337], [6.03, 1.469, 12.666], [10.065, 7.369, 7.979], [2.804, 2.816, 5.378], [7.881, 3.848, 8.574], [5.178, 0.362, 10.443], [1.18, 0.668, 12.761], [1.689, 9.894, 7.389], [1.978, 3.761, 7.655], [0.797, 3.607, 11.146], [7.408, 6.985, 11.296], [3.549, 8.567, 6.109], [7.71, 10.076, 8.046], [3.772, 8.344, 11.861], [3.263, 3.333, 14.494], [2.926, 2.761, 8.524], [8.186, 3.61, 5.36], [1.425, 3.113, 6.27], [6.117, 8.514, 9.63], [6.032, 2.056, 14.264], [0.49, 10.115, 11.718], [7.291, 8.498, 10.744], [0.013, 1.65, 13.345], [1.712, 10.327, 14.025], [0.708, 8.521, 11.844], [9.304, 6.249, 5.616], [7.235, 2.443, 6.034], [7.643, 9.903, 6.435], [7.726, 0.898, 5.744], [9.262, 3.398, 9.51], [2.712, 1.967, 15.085], [0.268, 4.088, 5.699], [0.856, 7.983, 5.801], [8.288, 4.869, 24.588], [9.546, 8.377, 20.994], [1.744, 3.116, 24.212], [9.054, 2.957, 18.783], [8.286, 1.37, 24.584], [0.272, 10.117, 22.826], [9.659, 8.366, 23.113], [0.7, 5.912, 16.564], [7.254, 8.12, 19.944], [0.27, 3.118, 22.825], [5.502, 8.642, 19.192], [9.196, 10.322, 18.763], [9.526, 4.831, 21.034], [2.995, 10.124, 22.629], [4.079, 1.403, 20.936], [1.745, 10.117, 24.214], [1.745, 6.616, 24.208], [6.995, 6.617, 24.216], [4.008, 3.12, 18.8], [2.798, 2.984, 20.461], [4.411, 8.369, 23.11], [2.806, 10.088, 20.527], [3.039, 8.369, 24.58], [8.301, 9.931, 20.486], [8.6, 6.585, 20.364], [2.889, 4.546, 15.544], [6.992, 3.116, 24.212], [1.528, 1.159, 20.479], [8.207, 3.352, 20.53], [1.706, 4.476, 17.378], [0.596, 1.368, 24.64], [4.095, 7.426, 14.934], [3.039, 4.866, 24.578], [9.658, 1.367, 23.113], [0.026, 1.567, 19.091], [5.848, 8.371, 24.64], [5.521, 3.116, 22.822], [6.517, 1.479, 17.548], [9.23, 1.399, 20.908], [2.134, 5.862, 18.875], [5.314, 1.416, 19.072], [2.997, 6.619, 22.624], [1.912, 8.518, 16.19], [5.523, 6.619, 22.826], [4.406, 1.366, 23.112], [0.598, 4.87, 24.638], [9.29, 6.468, 18.597], [8.246, 10.117, 22.629], [6.994, 10.117, 24.212], [9.657, 4.868, 23.113], [8.289, 8.367, 24.586], [5.492, 4.709, 19.126], [0.598, 8.364, 24.639], [3.09, 6.718, 20.37], [8.84, 7.715, 14.525], [9.353, 8.84, 16.048], [7.032, 8.238, 14.371], [1.859, 8.394, 20.055], [7.098, 5.194, 20.232], [8.245, 6.617, 22.63], [0.273, 6.616, 22.818], [5.847, 4.867, 24.637], [6.327, 2.885, 19.986], [3.983, 10.214, 18.87], [4.41, 4.867, 23.108], [5.845, 1.366, 24.639], [2.992, 3.113, 22.625], [3.038, 1.369, 24.588], [3.882, 4.796, 20.892], [8.243, 3.121, 22.628], [4.258, 8.478, 20.963], [5.525, 10.118, 22.82], [3.899, 9.675, 15.554], [6.297, 4.702, 17.399], [4.902, 3.247, 14.372], [8.415, 5.874, 14.926], [7.445, 2.796, 14.404], [6.417, 10.458, 19.957], [0.423, 3.152, 16.583], [8.424, 3.965, 16.562], [5.873, 9.048, 17.28], [4.748, 6.7, 19.144], [2.271, 1.529, 11.893], [1.304, 3.29, 19.137], [0.391, 8.118, 17.977], [5.848, 6.156, 14.038], [8.996, 1.313, 16.084], [1.035, 0.522, 17.699], [8.528, 2.436, 12.169], [4.615, 7.054, 12.174], [1.892, 6.772, 14.661], [0.624, 1.125, 15.703], [7.592, 10.365, 16.651]]}, "structure_after_r2SCAN": {"cell_angstrom": [10.5, 10.5, 30.0], "elements": "O O O Si O O Si Si O O O O O O Si O O Si Si O O O Si O O Si Si Si Si O O O Si Si O O O O O O O O O Si O Si O O O O O O Si Si Si O Si O Si O Si O O Si O Si Si O O O O O O O Hf O O O Hf O O O Hf O O O O Hf Hf Hf O Hf Hf Hf O Hf Hf O Hf O Hf Hf O O O Hf Hf O O O O O Hf O O O Hf O O O Hf Hf O Hf O Hf Hf O O O O O O O O O Hf O O O O O O O Ac O O O O O O Ac O O O O Ac Ac O O Ac O Ac Ce Ce", "tags": "001010111011001110000110000011110101011110001100110011000111111100001100212122211211121222112121112111212212211112122212222121111112221122221212111111111111111111111", "positions_angstrom": [[1.993, 1.491, 8.954], [4.124, 2.274, 7.557], [2.216, 8.05, 12.3], [9.264, 4.665, 6.033], [8.699, 9.023, 10.112], [5.684, 2.677, 5.526], [4.878, 9.493, 9.486], [2.324, 3.094, 11.428], [8.107, 1.073, 10.313], [8.797, 4.752, 7.587], [6.917, 9.504, 11.932], [0.687, 5.566, 9.416], [2.145, 7.383, 8.017], [10.11, 0.345, 8.709], [7.575, 5.402, 11.044], [10.19, 7.92, 12.825], [3.218, 3.365, 10.054], [0.971, 0.713, 7.947], [4.201, 2.12, 5.951], [4.209, 0.537, 5.589], [8.827, 8.846, 6.042], [5.677, 0.594, 14.902], [8.66, 10.472, 9.317], [0.707, 1.694, 6.664], [6.186, 9.282, 6.022], [2.077, 8.446, 6.784], [9.853, 7.606, 6.352], [4.667, 9.713, 6.41], [5.607, -0.011, 11.948], [4.378, 9.586, 12.586], [9.216, 5.147, 11.204], [7.059, 4.824, 9.557], [0.854, 7.152, 8.982], [10.291, 4.47, 10.172], [7.365, 2.613, 7.656], [6.876, 4.529, 12.152], [4.688, 10.034, 7.998], [3.641, 8.718, 10.203], [2.666, 3.823, 12.889], [0.714, 8.003, 10.276], [5.968, 1.443, 12.583], [10.065, 7.369, 7.979], [2.804, 2.816, 5.378], [7.881, 3.848, 8.574], [5.189, 0.292, 10.41], [1.217, 0.672, 12.632], [1.689, 9.894, 7.389], [1.978, 3.761, 7.655], [0.786, 3.563, 11.082], [7.484, 6.995, 11.312], [3.549, 8.567, 6.109], [7.71, 10.076, 8.046], [3.772, 8.211, 11.771], [3.067, 3.204, 14.434], [2.926, 2.761, 8.524], [8.186, 3.61, 5.36], [1.425, 3.113, 6.27], [6.136, 8.466, 9.604], [5.897, 2.005, 14.185], [0.571, 10.149, 11.542], [7.311, 8.484, 10.712], [0.041, 1.615, 13.237], [1.702, 10.22, 13.83], [0.727, 8.563, 11.772], [9.304, 6.249, 5.616], [7.235, 2.443, 6.034], [7.643, 9.903, 6.435], [7.726, 0.898, 5.744], [9.246, 3.385, 9.484], [2.477, 1.847, 14.987], [0.268, 4.088, 5.699], [0.856, 7.983, 5.801], [7.943, 4.852, 24.221], [9.239, 8.353, 20.602], [1.399, 3.099, 23.845], [8.677, 2.933, 18.468], [7.94, 1.352, 24.216], [-0.073, 10.1, 22.459], [9.314, 8.349, 22.746], [0.296, 5.46, 16.306], [6.924, 8.125, 19.696], [-0.075, 3.101, 22.457], [5.213, 8.641, 18.901], [8.822, 10.354, 18.367], [9.144, 4.816, 20.681], [2.65, 10.107, 22.261], [3.782, 1.356, 20.578], [1.399, 10.1, 23.847], [1.4, 6.598, 23.84], [6.65, 6.599, 23.848], [3.597, 3.142, 18.376], [2.523, 2.963, 20.164], [4.065, 8.352, 22.743], [2.472, 10.076, 20.118], [2.694, 8.352, 24.213], [8.005, 9.946, 20.114], [8.239, 6.56, 20.004], [2.702, 4.397, 15.487], [6.646, 3.099, 23.845], [1.24, 1.162, 20.115], [7.825, 3.33, 20.172], [1.51, 4.266, 17.247], [0.25, 1.351, 24.273], [3.794, 7.128, 14.724], [2.694, 4.849, 24.211], [9.313, 1.35, 22.745], [-0.224, 1.612, 18.677], [5.502, 8.353, 24.273], [5.175, 3.099, 22.455], [6.254, 1.433, 17.241], [8.916, 1.389, 20.556], [1.869, 5.867, 18.496], [5.001, 1.398, 18.683], [2.652, 6.601, 22.257], [1.602, 8.35, 15.874], [5.178, 6.601, 22.458], [4.061, 1.349, 22.745], [0.252, 4.852, 24.271], [8.844, 6.364, 18.194], [7.901, 10.1, 22.262], [6.648, 10.1, 23.845], [9.311, 4.85, 22.746], [7.944, 8.35, 24.219], [5.174, 4.723, 18.651], [0.252, 8.347, 24.272], [2.807, 6.698, 20.017], [8.534, 7.838, 14.168], [9.15, 8.811, 15.742], [6.697, 8.261, 14.368], [1.562, 8.343, 19.747], [6.742, 5.185, 19.809], [7.9, 6.6, 22.263], [-0.072, 6.599, 22.451], [5.501, 4.85, 24.27], [5.931, 2.917, 19.593], [3.701, 10.182, 18.488], [4.064, 4.85, 22.741], [5.499, 1.349, 24.272], [2.646, 3.095, 22.258], [2.692, 1.351, 24.221], [3.587, 4.785, 20.552], [7.897, 3.103, 22.261], [3.938, 8.47, 20.617], [5.18, 10.101, 22.452], [3.799, 9.382, 15.307], [6.016, 4.77, 16.948], [4.696, 3.116, 14.289], [8.311, 5.983, 14.565], [7.241, 2.853, 14.382], [6.111, 10.476, 19.626], [0.27, 2.683, 16.789], [8.441, 4.282, 16.418], [5.697, 8.964, 17.025], [4.451, 6.702, 18.788], [2.349, 1.528, 11.825], [0.921, 3.414, 19.101], [0.126, 7.991, 17.697], [5.682, 5.913, 14.049], [8.888, 1.063, 15.574], [0.792, 0.179, 17.593], [8.462, 2.44, 12.2], [4.632, 6.926, 12.025], [1.592, 6.51, 14.418], [0.476, 0.723, 15.529], [7.389, 10.302, 16.37]]}, "run_times": ["melt and quench of 2 cells with the learned potential PET-MAD, 64 runs (165 atoms): 2,107 to 7,137 s each on 4 vCPUs (AMD EPYC, Intel Xeon).", "r²SCAN relaxation, 128 runs (165 atoms): 450 to 18,720 s each on 16 vCPUs (AMD EPYC, Intel Xeon).", "HSE06 single point, 4 runs (165 atoms): 809 to 3,202 s each on 16 vCPUs (AMD EPYC, Intel Xeon)."]}